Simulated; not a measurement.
{"fragment": "OOH", "formula": "HO2", "covered_by": "CH2CHCH2*, 3 in the cell, or 2.7 a nm²", "face": "Mo(110)", "about": "Part of a network of reactions for the thermal atomic layer deposition of Mo on itself. The slab was cut from the crystal at rev-vdW-DF2's lattice (a = 3.149 Å), and is 6.7 Å thick, with its lowest 50% of atoms held. In rev-vdW-DF2's tests of this slab with Cl, CO and an adatom, a finer k-mesh than the energies' moved an energy of adsorption by up to 0.03 eV (1.5%), a wider cell (where the site was the same) by 0.02 eV (0.8%), and more held layers by 0.02 eV (0.9%), where the percentages are of those energies' mean size. ", "method": "Plane-wave PAW DFT in our DFT code. rev-vdW-DF2 made the structures and vibrations, from starts that learned potentials proposed, and r²SCAN+rVV10, optB88-vdW and RPBE are single points on those structures. optB88-vdW is close kin to rev-vdW-DF2, so their agreement shows little. RPBE has no dispersion, so it binds large fragments too weakly, to the slab and to each other. A star marks what is adsorbed. Energies are electronic, with no zero-point energy unless they say so. PET-MAD ran with D3 dispersion. The layer's copies are spectators, and whatever the equation names is added to them. Every structure has that same count, which stay whole on the slab but are arranged anew, and its energy is taken against the layer alone, as its own search arranged it, which needn't be the lowest way. What is added can squeeze the spectators into the rest of a small cell, which can cost more than on a wide face at this coverage. Only a metal atom that is added, bare or in a complex, may bond to spectators, and not if one of its ligands is their like. Any other bond to one counts as another species, and so as another step. Whether such a layer would form, or last at a process's temperature, isn't tested here.", "the_layer_alone_in_rev-vdW-DF2": {"copies_by_their_bonds": {"C to 1 Mo; C to 2 Mo; C to 3 Mo; H to 1 Mo (×2)": 2, "C to 1 Mo; C to 3 Mo (×2); H to 1 Mo (×2)": 1}}, "known_errors": ["Against 9 binding energies of H, O and small molecules on Ru, Rh and Ir, derived from measurements, the mean absolute error was 0.33 eV (29% of the mean size) in rev-vdW-DF2, 0.49 (43%) in r²SCAN+rVV10, 0.33 (29%) in optB88-vdW and 0.29 (25%) in RPBE. In rev-vdW-DF2, all of them were too strong. RPBE's error is mostly that of NH₃ and two alkanes, which it binds too weakly or not at all. In rev-vdW-DF2, 7 differences between them of over 0.2 eV (0.61 on average) were 25% off, and 100% had the right sign. So rev-vdW-DF2 missed our pass mark (0.2 eV and 25%, with differences under 50% off and 85% right in sign). Trends between faces are barely tested. No measured case had a halogen, a precursor or a large ligand, or was on Mo or a compound.", "That check is of clean faces. Among spectators only two values were checked, water's binding among O on Ru and CO's barrier to burning among O on Rh (with 0.44 of a layer, against the measured 0.5), and the mean absolute error was 0.18 eV (20% of the mean size) in rev-vdW-DF2, 0.33 (37%) in r²SCAN+rVV10, 0.18 (21%) in optB88-vdW and 0.27 (30%) in RPBE. These are too few for a pass.", "A lower arrangement may exist. A fragment that is no step's reactant has seldom had such a start.", "Of 161 random states and tops on covered faces, a search twice as long from another seed found one lower by over 0.1 eV for 29 (18%), by 1.12 eV at most, and only a higher one for 25. It found one for 1 of the 2 that had none.", "In 14 random cases with no spin in the narrower cells, VASP's r²SCAN+rVV10 gave the saddles' heights over their two ends within 0.008 eV of this program's on average (1.0% of their mean size), and 0.04 eV at worst."], "outcome": "The learned potential PET-MAD found no minimum in which it and the layer both stay whole, with no bond between them that would count here as another species. So DFT didn't run it, which doesn't show that it can't bind.", "its_starts": "it broke up (52 starts); a spectator broke up (4 starts)", "run_times": ["a search for a fragment's layers with the learned potential PET-MAD (128 atoms): 2,305 s on 16 vCPUs (AMD EPYC).", "anneals by molecular dynamics, and relaxations with a learned potential, and not DFT (88 atoms): 115 s on one shared H100.", "relaxations with a learned potential, and not DFT (88 atoms): 1 s on one shared H100.", "rev-vdW-DF2 relaxation of a slab in our DFT code, 4 runs (88 atoms): 65 to 91 s each on 16 vCPUs (AMD EPYC).", "rev-vdW-DF2 single point on a slab in our DFT code, with a search for lower electronic states (88 atoms): 241 s on 16 vCPUs (AMD EPYC).", "a search for a fragment's poses with the learned potential PET-MAD (67 atoms): 119 s on 16 vCPUs (AMD EPYC).", "a search for a fragment's poses among spectators with the learned potential PET-MAD (91 atoms): 421 s on 16 vCPUs (Intel Xeon)."]}